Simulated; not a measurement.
{"formula": "La4Zn3Sn", "space_group": "R-3m", "property": "magnetic ground state among collinear orders", "method": {"name": "r²SCAN", "program": "dft", "known_error": "On metals with no moment on V to Ni or in an f shell in our tests, it told rightly whether a magnet has a net moment or is an antiferromagnet in 4 of 7, gave moments to 7 of 18 that have no magnetic order, and made weak magnets' moments several times too large. Its competing phases and elements may have used any of our builds. Put on one zero, their energies agreed within 0.13 meV per atom in nine of ten, but about one magnetic run in fifty ended in another state."}, "notes": ["The values leave out spin–orbit coupling."], "values": {"magnetic_order": "none", "kind_of_order_is_decided_in_this_method": true, "net_moment_μB_per_formula_unit": 0.0}, "structure": {"cell": {"a": 5.373, "c": 26.734}, "sites": [["La", "6c", 0, 0, 0.121], ["La", "6c", 0, 0, 0.3704], ["Zn", "3a", 0, 0, 0], ["Zn", "6c", 0, 0, 0.2537], ["Sn", "3b", 0, 0, 0.5]], "relaxed_in": "r²SCAN", "starting_structure": "a calculated one from the Alexandria database"}, "ground_state": {"method": "r²SCAN", "program": "dft", "energy_above_hull_meV_per_atom": 53}, "notes_on_the_results": {"notes": ["No lower state came from starting with parallel or opposed spins."]}}